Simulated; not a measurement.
{"formula": "PbTe", "space_group": "P6_3/mmc", "property": "relaxed structure and formation energy", "method": {"name": "r²SCAN+rVV10", "program": "dft", "known_error": "On compounds with a large volume per atom in our tests, it missed measured formation enthalpies by 0.06 eV per atom and volumes by 1.7% on average. Its competing phases and elements may have used one too. Put on one zero, their energies agreed within 0.13 meV per atom in nine of ten, but about one magnetic run in fifty ended in another state."}, "notes": ["A learned potential took the relaxation's first steps, and DFT finished it. No distortion of lower symmetry was looked for, except any that an order of spins or orbitals brings, so the crystal may be unstable against one.", "The values with spin–orbit coupling rest on a further run, with no atom moved. All the others leave it out. In our tests on four compounds of Pb, formation energies lay 0.12 eV per atom below measured enthalpies on average without the coupling, and 0.03 below with it. The states at the Fermi level that it has with the coupling are averaged over about 0.1 eV.", "The hull is built from a list of measured and predicted phases of these elements, in the same method. Most of those were relaxed by a learned potential and then loosely by DFT, which in a few left the potential's cell as it was.", "Without spin–orbit coupling, which lowers free atoms of Tl, Pb, Bi and Po, the cohesive energy is too high.", "The formation energy is relative to fcc Pb and trigonal Te.", "Without spin–orbit coupling, the gap in r²SCAN+rVV10 of a compound of Pb, Bi or Po can be far wider than the real one, as it is in PbTe and Bi₂Te₃.", "With spin–orbit coupling a gap in r²SCAN+rVV10 is usually too narrow, so it needn't be nearer the real one than the gap without."], "caution": "Some of these results are doubtful; see the notes after them.", "values": {"formation_energy_eV_per_atom": -0.446, "energy_above_hull_meV_per_atom": 44, "cohesive_energy_eV_per_atom": 3.25, "band_gap_eV": 0.34, "gap_is_direct": false, "least_direct_gap_eV": 0.41, "density_g_per_cm3": 8.01, "volume_Å3_per_atom": 34.69, "magnetic_order": "none", "formation_energy_with_spin_orbit_eV_per_atom": -0.361, "band_gap_with_spin_orbit_eV": 0.0, "states_at_fermi_level_with_spin_orbit_per_eV_per_atom": 0.03, "dimensions_of_bonding": 3, "is_polar": false, "nearest_neighbours_Å": {"Pb–Te": 3.27}, "neighbours": {"Pb": "6 Te at 3.27 Å [PbTe₆ octahedron]", "Te": "6 Pb at 3.27 Å"}, "shortest_distances_of_other_pairs_Å": {"Pb–Pb": 3.95}, "lowest_mixture_of_other_formulas": [{"formula": "PbTe2", "space_group": "I4/mcm", "share_of_atoms": 0.75, "formation_energy_eV_per_atom": -0.276, "structure_is_by_analogy": true}, {"formula": "Pb", "share_of_atoms": 0.25}], "energy_above_that_mixture_meV_per_atom": -238}, "measured": ["Measured on PbTe (phase not stated): band gap 0.31 eV (298 K, direct, at L point).", "Measured on PbTe (rock salt, Fm-3m): band gap 0.31 eV (300 K).", "Measured on PbTe (phase not stated): band gap 0.31 eV (300 K, at L point).", "Measured on PbTe (Fm-3m): cohesive energy 465 kJ/mol (heats of formation).", "Measured on PbTe (altaite, Fm-3m): density 8.15 g/cm³ (298 K).", "Measured on PbTe (Fm-3m): density 8.16 g/cm³ (300 K).", "Measured on PbTe (Fm-3m): density 8.2379 g/cm³ (single crystal, 303.2 K).", "Measured on PbTe (Fm-3m): formation enthalpy -70.3 kJ/mol, or -0.364 eV/atom.", "Measured on PbTe (NaCl type (B1), Fm-3m): formation enthalpy -70.2 kJ/mol (298 K).", "Measured on PbTe (Fm-3m): formation enthalpy -70.7 kJ/mol (298 K).", "Measured on PbTe (rocksalt, Fm-3m): smallest direct gap 0.32 eV (300 K).", "Measured on PbTe (rocksalt, Fm-3m): smallest direct gap 0.32 eV (300 K, direct).", "Measured on TePb (Fm-3m): volume 29.18 Å³/atom (diffraction).", "Measured on TePb (Fm-3m): volume 33.61 Å³/atom (298 K, diffraction).", "Measured on TePb (Fm-3m): volume 33.73 Å³/atom (diffraction)."], "structure": {"cell": {"a": 4.503, "c": 7.903}, "sites": [["Pb", "2a", 0, 0, 0], ["Te", "2c", "1/3", "2/3", 0.25]], "relaxed_in": "r²SCAN+rVV10", "before_relaxation": {"source": "a calculated one from the Materials Project", "space_group": "P6_3/mmc", "cell": {"a": 4.57, "c": 7.972}, "sites": [["Pb", "2a", 0, 0, 0], ["Te", "2c", "1/3", "2/3", 0.25]]}}, "notes_on_the_results": {"notes": ["With a gap as narrow as this crystal's, r²SCAN+rVV10 can put the wrong valley lowest, as it does in Ge.", "Through its 6 Te, Pb shares faces with 2 Pb, edges with 6 Pb, and corners with 12 Pb (Pb–Te–Pb 133°).", "The crystal lies 44 meV per atom above another structure of this formula, a measured one (COD 9011358) in space group Fm-3m. That structure has a formation energy of −0.489 eV per atom and 34.2 Å³ per atom, and is listed with 2 atoms in its primitive cell. On its own mesh of k-points, that structure's gap is 1.0 eV in r²SCAN+rVV10.", "No moments survive from a start with parallel spins.", "The band gap is indirect, from K to H. The least direct gap lies at Γ.", "With spin–orbit coupling it has no gap, as the valence and conduction bands overlap by at least 0.17 eV."]}, "run_times": {"relaxation_and_ground_state": ["The learned potential PET-MAD, first guess at the structure, which DFT may not use (4 atoms): 11 s on 4 vCPUs (AMD EPYC).", "r²SCAN+rVV10 single point, 3 runs (4 atoms): from 6 s (320 k-points) to 7 s (144 k-points) on 4 vCPUs (AMD EPYC), summing to 20 s.", "r²SCAN+rVV10 relaxation (4 atoms, 196 k-points, 6 steps): 11 s on 4 vCPUs (AMD EPYC).", "r²SCAN+rVV10 single point with band energies, 2 runs (4 atoms, 196 k-points): 8 s (bands at 20 k-points) and 11 s (bands at 90 k-points) on 4 vCPUs (AMD EPYC).", "r²SCAN+rVV10+SOC single point with band energies (4 atoms, 144 k-points, bands at 9 k-points): 14 s on 4 vCPUs (AMD EPYC).", "r²SCAN+rVV10+SOC single point with density of states (4 atoms, 1,352 k-points): 15 s on 16 vCPUs (AMD EPYC).", "Together these used 9.0 vCPU-minutes."]}}